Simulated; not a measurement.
{"material": "amorphous C₅₄Si₂₈N₁₈ at 2.683 g/cm³", "nominal_atomic_percent": {"C": 54.0, "N": 18.0, "Si": 28.0}, "how_its_cells_were_made": "Learned potentials (NEPs) cooled 6 melts of about 100 atoms (starting temperature 3900 to 4400 K) at 8.6 to 38 K/ps, at the stated density. Of several coolings of each, the amorphous one of lowest energy was annealed by the learned potential PET-MAD. The amorphous ones were 4 from NEP89. VASP, in r²SCAN+rVV10 without spin, then relaxed each glass's atoms at 0 K. Springs hindered gas molecules from forming while it was hot. The density is an input. So fast a quench leaves far more dangling bonds than a real film has, and the composition may really crystallise or unmix.", "caution": "Some of these results are doubtful; see the notes after them.", "cell": "Number 1 of 4. One cell's values scatter about the glass's.", "atoms_in_the_cell": {"C": 54, "N": 18, "Si": 28}, "structure": {"method": "A learned potential's quench, last relaxed in r²SCAN+rVV10 by our DFT code.", "cubic_cell_side_angstrom": 10.145, "positions_angstrom": {"C": [[4.39, 4.94, 8.77], [6.54, 4.25, 8.28], [7.44, 7.96, 6.29], [0.96, 2.77, 8.06], [5.89, 9.84, 7.12], [1.14, 2.82, 3.6], [5.53, 4.13, 9.2], [3.15, 2.35, 8.44], [2.04, 2.0, 7.61], [3.25, 4.17, 3.74], [7.6, 6.82, 10.0], [10.09, 3.01, 4.5], [3.85, 5.18, 4.49], [4.38, 6.45, 6.39], [5.56, 6.51, 5.35], [6.48, 7.13, 0.62], [0.27, 3.57, 0.25], [3.85, 3.74, 2.53], [2.32, 0.64, 1.85], [7.15, 7.95, 7.68], [8.84, 3.68, 7.88], [2.23, 5.09, 6.39], [8.95, 3.45, 3.93], [0.3, 6.33, 8.84], [10.04, 3.16, 7.22], [2.69, 3.23, 9.64], [5.3, 9.08, 5.84], [8.97, 3.93, 2.54], [5.01, 9.58, 2.93], [8.61, 5.92, 0.49], [0.38, 3.31, 5.87], [5.83, 8.6, 8.12], [7.57, 4.89, 5.26], [4.87, 5.68, 7.58], [3.35, 5.61, 5.76], [5.03, 4.39, 2.08], [8.07, 7.41, 8.68], [6.13, 5.17, 7.27], [9.49, 7.5, 8.47], [6.25, 7.95, 5.28], [7.54, 3.28, 7.89], [6.48, 6.6, 2.16], [0.52, 8.28, 1.46], [5.46, 5.62, 2.73], [2.11, 3.64, 4.35], [1.64, 4.01, 5.63], [1.2, 3.17, 9.44], [10.14, 9.93, 3.76], [3.08, 4.67, 9.14], [9.36, 0.91, 1.14], [7.76, 3.65, 4.75], [1.42, 5.76, 1.75], [6.49, 5.44, 5.95], [4.98, 5.86, 4.06]], "N": [[8.74, 7.97, 5.76], [7.17, 1.33, 3.05], [3.22, 9.68, 7.49], [0.51, 9.82, 6.66], [4.94, 1.85, 1.09], [4.37, 2.17, 8.18], [3.93, 9.03, 0.16], [9.21, 6.63, 3.41], [7.43, 2.48, 0.34], [7.97, 8.92, 2.78], [5.37, 1.61, 5.25], [1.19, 9.7, 9.37], [8.62, 0.21, 8.55], [8.18, 0.66, 5.58], [2.83, 7.42, 8.26], [2.73, 0.46, 4.88], [6.6, 10.02, 0.51], [6.97, 2.12, 7.42]], "Si": [[6.48, 8.23, 3.29], [8.93, 2.74, 1.09], [2.72, 8.97, 8.99], [2.04, 7.37, 2.14], [4.51, 0.15, 4.67], [5.66, 8.68, 9.98], [9.35, 4.85, 9.27], [7.03, 1.83, 4.72], [2.11, 0.41, 6.57], [10.05, 9.32, 8.24], [9.46, 9.63, 5.42], [3.3, 2.31, 1.32], [7.93, 0.76, 10.07], [0.79, 10.06, 0.88], [5.93, 0.71, 1.91], [8.61, 0.37, 2.77], [3.53, 9.29, 1.83], [9.55, 8.25, 2.91], [1.58, 0.87, 3.58], [0.25, 6.66, 0.56], [0.73, 4.12, 2.06], [4.16, 8.18, 7.14], [5.36, 1.49, 7.04], [8.24, 5.67, 2.27], [5.85, 3.25, 0.62], [1.99, 5.94, 8.14], [9.15, 6.29, 5.13], [7.6, 0.53, 7.19]]}}, "density": {"method": "It's an input.", "g_per_cm3": 2.68}, "pressure": {"method": "The static pressure at that density, in r²SCAN+rVV10 by our DFT code.", "known_error": "It was within 1.5 GPa of VASP's in 19 films. It depends on the quench, and isn't a prediction of a deposited film's stress.", "gpa": -3.8}, "thermal_conductivity": {"method": "Calculated by the harmonic theory of Allen and Feldman, in r²SCAN+rVV10 without spin, by our plane-wave PAW DFT code. That relaxed the cell's atoms again at its volume, to 0.003 eV/Å, and found its force constants by perturbation theory, at 500 eV and the k-point (¼, ¼, ¼). They were interpolated to 4×4×4 wavevectors. The long-ranged forces of the Born charges are left out in this cell, where the filled and empty levels at that k-point, which may be a defect's, lie within 0.5 eV, and the levels there are smeared by 0.05 eV. A mode's diffusivity sums its couplings to the others by the heat flux, and we gave that sum's delta function a Gaussian's standard deviation of 2.1 meV, which is four spacings of the lower half of the modes. The modes have Bose–Einstein statistics, and the structure is frozen at every temperature. Anharmonicity, the long free paths of sound waves, any electrons' heat and a film's interfaces are left out.", "known_error": "It failed its check, and can read far too low. For 17 films of silicon nitride, silicon and carbon at room temperature, it gave a median 0.7 of the measured value, and 0.4 to 1.0 for eight in ten. It told them apart no better than one constant does. Hydrogenated silicon came out at a third of the measured value, and a bulk diamond-like carbon at under a tenth. Three carbon films read 0.8 to 1.5 at room temperature, and 0.4 to 0.9 at 100 K.", "cautions": ["Some of these results are doubtful; see the notes after them."], "at_300_k_w_per_m_k": 1.32, "along_x_y_and_z_at_300_k_w_per_m_k": [1.48, 1.06, 1.41], "by_temperature_w_per_m_k": {"100 K": 0.465, "150 K": 0.77, "200 K": 1.01, "250 K": 1.19, "300 K": 1.32, "400 K": 1.48, "500 K": 1.58, "600 K": 1.64}, "notes_on_the_results": {"cautions": ["In this cell, halving or doubling the Gaussian changes the value at 100 K by 23%."]}}, "notes_on_the_results": {"caution": ["Some or all of this glass's cells have partly unmixed, into domains about as wide as a cell. So the values can depend on the cell's size, and needn't be a uniform glass's."], "remarks": ["2 of the 6 melts ended with crystallites or stacked layers, and are left out."]}, "run_times": ["r²SCAN+rVV10 relaxation, perturbation theory and Allen–Feldman sums in our DFT code (100 atoms): 435 s on 16 vCPUs (AMD EPYC)."]}